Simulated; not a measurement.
{"formula": "Y3Cu2Ga", "space_group": "P-3m1", "property": "optical response and colour of a metal", "method": {"name": "r²SCAN", "program": "dft", "known_error": "In our tests on 21 metals, its reflectance near 633 nm missed the measured one by 4 percentage points in the median, but by 19 to 28 in copper, TiN and AuAl₂, and in an earlier test by 38 in VN."}, "notes": ["The spectrum is that of independent particles, without local fields or spin–orbit coupling. The free electrons' damping isn't calculated, but taken as 0.1 eV. The transitions between bands are smeared by 0.1 eV, and their lifetimes, which would smooth peaks and dips, are left out.", "A reflectance is a flat surface's at normal incidence, and the colour is that of its mirror reflection in daylight. They and ε are means over polarisations. The film is free-standing and has that mean ε, and the sunlight is AM1.5G. The sphere is far smaller than the wavelength, and a value for a range is a mean over photon energy.", "r²SCAN puts the filled d bands of Cu too high, so any transitions from them begin too low, in a true metal by some tenths of an eV.", "The lowest plasmon is taken as the first energy at which ε₁ rises through zero with an ε₂ under 2, or under 5 if that zero is sharp. The strongest peak of energy loss can lie far higher. Over 8 eV ε₁ often grazes zero, so the plasmon can be many eV wide, and another zero could have counted. Its energy hasn't been tested against measurement."], "values": {"unscreened_plasma_energy_of_free_electrons_eV": 2.7, "least_unscreened_plasma_energy_over_polarisations_eV": 2.58, "polarisation_of_plasmon_and_onset": "none, as they are those of the mean ε", "lowest_plasmon_eV": 12.63, "interband_onset_eV": null, "reflectance_percent": {"450 nm": 43, "550 nm": 44, "633 nm": 46, "650 nm": 47}, "permittivity_at_633_nm": {"ε1": 0.83, "ε2": 14}, "interband_ε2": {"0.5 eV": 82, "0.75 eV": 38, "1 eV": 20, "1.25 eV": 16, "1.5 eV": 15, "2 eV": 13, "3 eV": 12, "5 eV": 7.7}, "colour_CIELAB": {"L*": 73, "a*": 1, "b*": 2, "C*": 2}, "sunlight_absorbed_by_an_opaque_piece_percent": 46, "daylight_through_a_10_nm_film_percent": 33, "width_of_hyperbolic_range_eV": 0.0, "absorption_of_a_small_sphere_in_water_um2_per_um3": {"400 to 700 nm": 18, "700 to 1350 nm": 8.4}, "mean_interband_ε2_from_800_to_2500_nm": 29}, "structure": {"cell": {"a": 4.961, "c": 12.134}, "sites": [["Y", "2c", 0, 0, 0.2438], ["Y", "2d", "1/3", "2/3", 0.0785], ["Y", "2d", "1/3", "2/3", 0.5842], ["Cu", "1a", 0, 0, 0], ["Cu", "1b", 0, 0, 0.5], ["Cu", "2d", "1/3", "2/3", 0.8327], ["Ga", "2d", "1/3", "2/3", 0.332]], "relaxed_in": "r²SCAN", "starting_structure": "a calculated one from the Alexandria database"}, "ground_state": {"method": "r²SCAN", "program": "dft", "energy_above_hull_meV_per_atom": 42, "magnetic_order": "none"}, "notes_on_the_results": {"notes": ["The free electrons' plasma energy is 2.70 eV (2.8 across c and 2.6 along c). The mean ε₁ first rises through zero at 1.54 eV, but with an ε₂ of 15 that is too damped to count as a plasmon. The lowest zero that is sharp, or has little loss, is the plasmon at 12.63 eV.", "The mean ε₂ of the transitions between bands is already over 1 at 0.3 eV, the lowest energy that is looked at, so no onset is given. A clear window, in which it stays under 1 just above the plasmon, is looked for only where the plasmon lies under 5 eV.", "The absorption of a small sphere of it in water has no strong, clear peak between 0.5 and 5 eV, but rises to 70 μm² per μm³ by 5 eV. The sphere's plasmon needs ε₁ near −3.5 and a small ε₂.", "From 1.47 eV to 1.69 eV, ε₁ is negative for one polarisation and positive for another, and that is the widest of several such stretches. But to count as hyperbolic it has to be larger in size than ε₂ in both, and no such range is 0.05 eV wide. Within that stretch it comes nearest at 1.59 eV, where ε is 0.51 + 15i across c and −0.52 + 16i along c."]}, "run_times": {"this_property": ["r²SCAN single point with independent-particle optics (12 atoms, 243 k-points, 189 bands, k·p interpolation between the k-points): 1.8 min on 4 vCPUs (AMD EPYC)."]}}